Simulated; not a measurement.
{"subject": "Diffusion of one Sb adatom on Ag(110)", "series": ["Adatoms on Ag(110), in which the adatom changes", "Sb adatoms on metals' fcc (110) faces, in which the substrate's metal changes"], "substrate": "The cell has Ag₈₄ and one adatom, in 11.53 × 12.23 Å at 90°, and is 24.1 Å high. It was cut from the fcc crystal (a = 4.077 Å in r²SCAN+rVV10), with close-packed rows along x, and its lowest 36 atoms are held. The clean slab was relaxed in each semilocal method, also from one random shake, which found nothing lower by over 0.02 eV. No other reconstruction was tried, whatever the real face does.", "method": {"r²SCAN+rVV10": "Plane-wave PAW in the DFT code, with a cutoff of 450 eV (the middle of a smooth one), 3 × 3 k-points centred on Γ, Gaussian smearing of 0.15 eV extrapolated to zero, and a dipole correction. Sites and saddles were run without spin, unless a test of each found a lower magnetic state. Each site and saddle is converged to 0.03 eV/Å on DFT's own forces, and each saddle's DFT curvature along its path is negative or nearly zero, unless a doubt says otherwise. Forces had an SCF tolerance of 1e-6 eV an atom, which is looser than the default. Each energy had the default, and the program's search for lower electronic states.", "PBEsol": "Converged in the same way at its own lattice constant (-0.6%), with a cutoff of 420 eV. Its points began at r²SCAN+rVV10's, and it had no search of its own for other sites or paths.", "RPBE": "Converged in the same way at its own lattice constant (+3.3%), with a cutoff of 420 eV. Its points began at r²SCAN+rVV10's, and it had no search of its own for other sites or paths.", "search": "The learned potential PET-MAD-S v1.6.0, corrected to this case's 20 r²SCAN+rVV10 points, proposed the structures. From 7 unlike places it found 1 site and traced 2 paths between sites, and 2 exchanges with one surface atom, of which DFT followed the lowest if it came within about 0.6 eV of the hops. Every energy here is DFT's, but which sites a saddle joins, and the stability of each point in other directions, rest on that corrected potential.", "left_out": "The energies have no zero-point or thermal part, and no spin–orbit coupling. The cell is neutral, and the surface has no defects but those named."}, "known_errors": ["Against 87 measured barriers on flat faces, mostly of metals, r²SCAN+rVV10's median error is 26% (0.08 eV), more often too high than too low, which misses our mark of 20%. Between cases that share an adatom or a substrate and differ by over 0.1 eV, it has the right order in 169 of 186 pairs, with a mean error of 47% of the mean difference. The measurements have errors too, and those of different laboratories sometimes differ severalfold. On the 67 that all three have, the median errors are 25% in r²SCAN+rVV10, 26% in PBEsol and 19% in RPBE.", "Against 26 measured adsorption energies of metal atoms, nearly all on metals, r²SCAN+rVV10's median error is 26% (0.53 eV; always guessing the measured median gives 15%), and it binds too strongly in 21. That misses our mark of 10%.", "A harder search from other starts, begun on another potential, was made for 24 random cases of this sort. It changed none of 31 barriers by over 0.03 eV, and 2 more had a value in only one of the searches. Rearranged structures are only met by chance, and it met one over 0.1 eV below the usual search's lowest in 1 of those cases. In one its lowest site was 1.6 eV (20%) higher.", "In 15 random cases on flat metals, two more layers with a finer k-mesh and more vacuum changed barriers by a mean of 0.01 eV (2% of their mean size) and at most 0.03 eV, and adsorption energies by a mean of 0.04 eV (1% or less of their mean size) and at most 0.14 eV. In 1 case the larger cell gave no barrier. In one more the two cells' lowest sites were unlike structures, 2.8 eV apart.", "In 11 random cases on flat metals, a wider cell changed barriers by a mean of 0.01 eV (3% of their mean size) and at most 0.07 eV, and adsorption energies by a mean of 0.04 eV (1% of their mean size) and at most 0.11 eV. In one more the two cells' lowest sites were unlike structures, 1.1 eV apart."], "meanings": "An adsorption energy is from the clean slab and the free atom, and is negative where the atom binds. A barrier for hopping is the highest saddle on the lowest route that was found from the adatom's lowest site to a copy of it, less that site's energy. A structure counts as rearranged, and not as a site, if an atom of the slab has left its place, or if the adatom lies over 2 Å below where it would touch the slab from above (by covalent radii). In an exchange the adatom takes a surface atom's place, and that atom becomes the adatom. Its barrier also counts from the lowest site.", "energies_eV": {"barrier for hopping, in the easiest direction": {"r²SCAN+rVV10": 0.388, "PBEsol": 0.406, "RPBE": 0.348}, "barrier for hopping, in any other direction": {"r²SCAN+rVV10": 1.412, "PBEsol": 1.442, "RPBE": 1.175}, "barrier for exchange with a surface atom": {"r²SCAN+rVV10": 0.48, "PBEsol": 0.48, "RPBE": 0.385}, "adsorption energy": {"r²SCAN+rVV10": -3.592, "PBEsol": -3.867, "RPBE": -2.746}}, "agreement_between_methods": ["The barrier for hopping spans 0.058 eV among these 3 methods, or 15% of their mean size.", "The adsorption energy spans 1.121 eV among these 3 methods, or 33% of their mean size.", "Of the easiest hop and exchange, the easiest hop is lower in r²SCAN+rVV10, PBEsol and RPBE.", "They agree on the sign of each energy that more than one of them gives."], "rates_per_second": {"about": "At 25, 100, 250 and 400 °C, for crossing one copy of that saddle from the site that its barrier counts from, by transition-state theory with no tunnelling or recrossing. Every method takes r²SCAN+rVV10's prefactors, which treat the adatom alone, on a held slab, as a quantum harmonic oscillator. The prefactors haven't been checked against measurements, and an error of 0.1 eV in a barrier changes a rate 49-fold at 25 °C and 5.6-fold at 400 °C.", "hopping, in the easiest direction": {"prefactor": "1.7e12, 1.7e12, 1.7e12, 1.7e12 (from vibrations of 2.1, 3.0 and 3.4 THz at the site, and 3.3 and 3.9 THz across the saddle)", "r²SCAN+rVV10": "4.6e5, 9.5e6, 3.0e8, 2.1e9", "PBEsol": "2.3e5, 5.4e6, 2.0e8, 1.5e9", "RPBE": "2.2e6, 3.3e7, 7.4e8, 4.1e9", "fastest_over_slowest": "9.6, 6.1, 3.6, 2.7"}, "hopping, in any other direction": {"prefactor": "1.6e12, 1.6e12, 1.6e12, 1.6e12 (from vibrations of 2.1, 3.0 and 3.4 THz at the site, and 3.2 and 4.2 THz across the saddle)", "r²SCAN+rVV10": "2.2e-12, 1.4e-7, 4.0e-2, 4.3e1", "PBEsol": "6.7e-13, 5.3e-8, 2.0e-2, 2.5e1", "RPBE": "2.2e-8, 2.1e-4, 7.6e0, 2.5e3", "fastest_over_slowest": "3.3e4, 4.0e3, 3.7e2, 1.0e2"}, "exchange with a surface atom": {"prefactor": "1.7e12, 1.7e12, 1.7e12, 1.7e12 (assumed to be that for hopping in the easiest direction, so these rates may be tenfold off or more)", "r²SCAN+rVV10": "1.3e4, 5.5e5, 3.9e7, 4.2e8", "PBEsol": "1.3e4, 5.5e5, 3.9e7, 4.2e8", "RPBE": "5.1e5, 1.0e7, 3.2e8, 2.2e9", "fastest_over_slowest": "40, 19, 8.2, 5.1"}}, "routes_in_r²SCAN+rVV10": {"barrier for hopping, in the easiest direction": "The route runs along the close-packed rows. On the corrected potential the route has 1 move, of 2.9 Å, and advances by (2.9, 0.0) Å.", "barrier for hopping, in any other direction": "The route runs across the close-packed rows. On the corrected potential the route has 1 move, of 4.1 Å, and advances by (0.0, 4.1) Å.", "barrier for exchange with a surface atom": "On the corrected potential the Ag atom that is pushed out ends 5.0 Å from where the adatom was, across the close-packed rows."}, "sites_and_saddles_in_r²SCAN+rVV10": {"lowest site": {"place": "a hollow of the trough", "nearest_neighbours_A": "4 Ag at 2.81, 1 Ag at 2.83", "height_over_the_clean_slab's_outermost_atom_A": 1.35, "most_displaced_atom_of_the_slab": "Ag, by 0.16 Å", "adatom's_Bader_charge_e": -0.06, "adatom's_Hirshfeld_moment_muB": 0.0, "change_in_the_work_function_eV": 0.22, "atoms_around_the_adatom_A": "Sb 0.00 0.00 0.00; Ag -1.46 2.03 -1.29; Ag -1.46 -2.03 -1.29; Ag 1.46 -2.03 -1.29; Ag 1.46 2.03 -1.29; Ag 0.00 0.00 -2.83; Ag 2.89 0.00 -2.69; Ag -2.89 0.00 -2.69"}, "saddle of the hop in the easiest direction": {"energy_over_the_lowest_site_eV": 0.388, "place": "a long bridge, in the trough", "nearest_neighbours_A": "2 Ag at 2.65, 2 Ag at 2.96", "height_over_the_clean_slab's_outermost_atom_A": 1.31, "most_displaced_atom_of_the_slab": "Ag, by 0.29 Å", "adatom's_Bader_charge_e": -0.04, "adatom's_Hirshfeld_moment_muB": 0.0, "change_in_the_work_function_eV": 0.18, "adatom's_rough_share_of_the_motion_along_the_path": 0.85, "atoms_around_the_adatom_A": "Sb 0.00 0.00 0.00; Ag 0.00 2.32 -1.27; Ag 0.00 -2.32 -1.27; Ag 1.43 0.00 -2.59; Ag -1.43 0.00 -2.59; Ag 2.86 -2.05 -1.27; Ag 2.86 2.05 -1.27; Ag -2.86 2.05 -1.27; Ag -2.86 -2.05 -1.27"}, "saddle of the hop in another direction": {"energy_over_the_lowest_site_eV": 1.412, "place": "a short bridge, on a row", "nearest_neighbours_A": "2 Ag at 2.58", "height_over_the_clean_slab's_outermost_atom_A": 1.97, "most_displaced_atom_of_the_slab": "Ag, by 0.20 Å", "adatom's_Bader_charge_e": 0.02, "adatom's_Hirshfeld_moment_muB": 0.0, "change_in_the_work_function_eV": 0.26, "adatom's_rough_share_of_the_motion_along_the_path": 0.94, "atoms_around_the_adatom_A": "Sb 0.00 0.00 0.00; Ag 1.64 0.00 -2.00; Ag -1.64 0.00 -2.00; Ag 0.00 -2.00 -3.25; Ag 0.00 2.00 -3.25; Ag 1.44 4.06 -1.95; Ag -1.44 4.06 -1.95; Ag 1.44 -4.06 -1.95; Ag -1.44 -4.06 -1.95"}, "saddle of the exchange": {"energy_over_the_lowest_site_eV": 0.48, "nearest_neighbours_A": "1 Ag at 2.73, 1 Ag at 2.80, 1 Ag at 2.83, 1 Ag at 2.91, 1 Ag at 3.09", "height_over_the_clean_slab's_outermost_atom_A": 0.66, "most_displaced_atom_of_the_slab": "Ag, by 2.18 Å, with its neighbours 1 Ag at 2.66, 1 Ag at 2.73, 1 Sb at 2.73, 1 Ag at 2.89, 1 Ag at 3.08, 1 Ag at 3.19 Å", "adatom's_Bader_charge_e": -0.07, "adatom's_Hirshfeld_moment_muB": 0.0, "change_in_the_work_function_eV": 0.04, "adatom's_rough_share_of_the_motion_along_the_path": 0.42, "atoms_around_the_adatom_A": "Sb 0.00 0.00 0.00; Ag -0.83 -2.58 0.35; Ag 1.39 1.27 -2.07; Ag -1.55 1.24 -2.02; Ag 2.74 -0.76 -0.62; Ag -2.90 -0.84 -0.64; Ag -0.08 3.25 -0.64; Ag -0.10 -0.79 -3.41; Ag 1.27 -2.81 -1.89; Ag -1.58 -2.88 -2.19"}, "end of the exchange": {"nearest_neighbours_A": "1 Ag at 2.83, 1 Ag at 2.88, 2 Ag at 2.91, 1 Ag at 2.97, 1 Ag at 2.99, 1 Ag at 3.05, 1 Ag at 3.16", "height_over_the_clean_slab's_outermost_atom_A": 0.27, "most_displaced_atom_of_the_slab": "Ag, by 2.83 Å, with its neighbours 1 Ag at 2.71, 1 Ag at 2.77, 1 Ag at 2.80, 1 Ag at 2.82, 1 Sb at 2.83 Å", "place": "in the place of the atom that it pushed out", "adatom's_Bader_charge_e": -0.07, "adatom's_Hirshfeld_moment_muB": 0.0, "change_in_the_work_function_eV": -0.01, "atoms_around_the_adatom_A": "Sb 0.00 0.00 0.00; Ag -1.51 -2.19 0.97; Ag 2.87 -0.09 -0.24; Ag 1.40 1.97 -1.61; Ag -1.49 1.94 -1.58; Ag 1.36 -2.13 -1.56; Ag -2.97 -0.09 -0.24; Ag -0.06 -0.09 -3.05; Ag -1.51 -2.17 -1.74; Ag -0.06 4.02 -0.27; Ag 2.83 -0.11 -3.08"}}, "clean_surface": {"work_function_eV": {"r²SCAN+rVV10": 4.19, "PBEsol": 4.29, "RPBE": 3.98}, "top_layer's_d_band_centre_from_the_Fermi_level_eV": {"r²SCAN+rVV10": {"Ag": -4.32}}}, "free_atom": {"moment_muB": {"r²SCAN+rVV10": 3.0, "PBEsol": 3.0, "RPBE": 3.0}}, "run_times": ["r²SCAN+rVV10 relaxation of a bulk metal in the DFT code (1 atoms): 8 s on 8 vCPUs (AMD EPYC).", "r²SCAN+rVV10 relaxation of a clean slab (84 atoms): 518 s on 16 vCPUs (AMD EPYC).", "search for sites and paths on the learned potential PET-MAD-S v1.6.0 (85 atoms): 264 s on 8 vCPUs (AMD EPYC).", "r²SCAN+rVV10 single points that steer the search in the DFT code, 4 runs (85 atoms): 9 to 28 s each on one H100.", "search for sites and paths on the learned potential PET-MAD-S v1.6.0, corrected to the DFT points so far, 3 runs (85 atoms): 141 to 314 s each on 8 vCPUs (AMD EPYC, Intel Xeon).", "r²SCAN+rVV10 points that settle a minimum, and its search for lower states, in the DFT code, 2 runs (85 atoms): 38 to 43 s each on one H100.", "r²SCAN+rVV10 points that settle a saddle, and its search for lower states, in the DFT code, 3 runs (85 atoms): 54 to 56 s each on one H100.", "r²SCAN+rVV10 single point of a clean slab, with the search for lower states, in the DFT code (84 atoms): 584 s on 16 vCPUs (AMD EPYC).", "r²SCAN+rVV10 states of a free atom in the DFT code (1 atoms): 40 s on 8 vCPUs (AMD EPYC).", "r²SCAN+rVV10 single points for the adatom's vibrations in the DFT code, 3 runs (85 atoms): 24 to 25 s each on one H100.", "PBEsol relaxation of a bulk metal in the DFT code (1 atoms): 8 s on 8 vCPUs (AMD EPYC).", "PBEsol relaxation of a clean slab, 2 runs (84 atoms): 24 to 316 s each on 16 vCPUs (AMD EPYC).", "PBEsol single point of a clean slab, with the search for lower states, in the DFT code (84 atoms): 492 s on 16 vCPUs (AMD EPYC).", "PBEsol states of a free atom in the DFT code (1 atoms): 12 s on 8 vCPUs (AMD EPYC).", "PBEsol points that settle a minimum, and its search for lower states, in the DFT code (85 atoms): 50 s on one H100.", "PBEsol points that settle a saddle, and its search for lower states, in the DFT code, 3 runs (85 atoms): 33 to 50 s each on one H100.", "RPBE relaxation of a bulk metal in the DFT code (1 atoms): 8 s on 8 vCPUs (AMD EPYC).", "RPBE relaxation of a clean slab, 2 runs (84 atoms): 24 to 328 s each on 16 vCPUs (AMD EPYC).", "RPBE single point of a clean slab, with the search for lower states, in the DFT code (84 atoms): 362 s on 16 vCPUs (AMD EPYC).", "RPBE states of a free atom in the DFT code (1 atoms): 14 s on 8 vCPUs (AMD EPYC).", "RPBE points that settle a minimum, and its search for lower states, in the DFT code (85 atoms): 28 s on one H100.", "RPBE points that settle a saddle, and its search for lower states, in the DFT code, 3 runs (85 atoms): 40 to 48 s each on one H100."]}